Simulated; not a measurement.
{"series": "Knocking atoms off bare Cu(111), then modified (added H: 1 in the cell, or 1.5 per nm²), along the normal", "what_changes": "the kicked atoms", "about": "These values are gathered from the members' own records, and the series may have further members that aren't given here. A pair of members is compared in the methods that have both. The methods disagree on it if two put it in opposite orders, each by more than any stated margin, and it's otherwise too close to tell if one is within that margin. Signs are counted likewise. A percentage is null where the mean size is within the margin. Agreement between methods doesn't show that they're right.", "quantities": [{"quantity": "the least kick that takes it off, in eV", "methods_and_checks": ["Molecular dynamics in r²SCAN in VASP, on few k-points, with each threshold found to within 3%. Where surfaces are compared, each has one site, chosen for its few bonds to the host, and beside a foreign atom if any is. It needn't be the easiest site. A group's atoms all get the same velocity, and the threshold for a recoil of just one of them could be quite different. A sample was searched again in other functionals. Three thresholds in r²SCAN were checked against electron-beam damage. A threshold's largest part is the energy to free an atom, which was checked by 24 elements' cohesive energies, without zero-point or spin–orbit terms. In r²SCAN those are a mean of 0.36 eV (6%) off, and the differences between elements 0.51 eV (25%), of which 94% have the right sign. The three thresholds meet the marks that were set beforehand, but those differences miss theirs, of 20%, so a comparison between elemental solids is rough."], "members": [{"member": "Cu from atom 48, with 10 bonds to Cu and H", "note": "CuH leaves.", "r²SCAN": 4.72}, {"member": "CuH from atom 48, with 11 bonds to Cu", "note": "Its own record lists doubts.", "r²SCAN": 4.73}, {"member": "H from atom 60, with 3 bonds to Cu", "r²SCAN": 2.65}]}, {"quantity": "the frozen removal energy, in eV", "methods_and_checks": ["In VASP, on few k-points. The energy to take the kicked atoms far away with every atom frozen, theirs and the slab's, as single points on the r²SCAN structure. The slab and the free atoms are each neutral, and each the lowest that a few starting spins led to. The other methods start from r²SCAN's electronic states, and only rVV10 has long-range dispersion. Nothing relaxes, so it's more than a desorption energy. It can't be measured."], "members": [{"member": "Cu from atom 48, with 10 bonds to Cu and H", "r²SCAN": 4.82, "r²SCAN+rVV10": 5.09, "PBEsol": 5.09, "RPBE": 3.64}, {"member": "CuH from atom 48, with 11 bonds to Cu", "note": "Its own record lists doubts.", "r²SCAN": 4.83, "r²SCAN+rVV10": 5.13, "PBEsol": 5.0, "RPBE": 3.42}, {"member": "H from atom 60, with 3 bonds to Cu", "r²SCAN": 2.65, "r²SCAN+rVV10": 2.68, "PBEsol": 2.72, "RPBE": 2.31}], "agreement": {"margin": 0.1, "all methods": {"on_each_member's_sign": {"agree": 3, "disagree": 0}, "on_each_pair's_order": {"agree": 2, "disagree": 0, "too_close_to_tell": 1}}, "r²SCAN+rVV10 against r²SCAN": {"on_each_member's_sign": {"agree": 3, "disagree": 0}, "on_each_pair's_order": {"agree": 2, "disagree": 0, "too_close_to_tell": 1}, "mean_difference": 0.2, "mean_absolute_difference_as_percent_of_the_mean_size": 4.9, "mean_absolute_difference_in_changes_between_members_as_percent_of_their_mean_size": 12.4}, "PBEsol against r²SCAN": {"on_each_member's_sign": {"agree": 3, "disagree": 0}, "on_each_pair's_order": {"agree": 2, "disagree": 0, "too_close_to_tell": 1}, "mean_difference": 0.17, "mean_absolute_difference_as_percent_of_the_mean_size": 4.1, "mean_absolute_difference_in_changes_between_members_as_percent_of_their_mean_size": 9.2}, "RPBE against r²SCAN": {"on_each_member's_sign": {"agree": 3, "disagree": 0}, "on_each_pair's_order": {"agree": 2, "disagree": 0, "too_close_to_tell": 1}, "mean_difference": -0.977, "mean_absolute_difference_as_percent_of_the_mean_size": 23.8, "mean_absolute_difference_in_changes_between_members_as_percent_of_their_mean_size": 49.1}}}]}